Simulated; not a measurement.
{"material": "amorphous SiO₂/largely crystalline HfO₂ with an oxide layer of 50% Nb and 50% W", "family": "dipole layers between amorphous silica and largely crystalline hafnia", "design": {"dopant": "W", "codopant": "Nb", "share": 50}, "added_cations_1e14_per_cm2": {"Nb": 3.63, "W": 3.63}, "method": "Learned potentials made this structure. NEP89 quenched the two films, and PET-MAD relaxed them, and then, with every mass set to 25 u, melted the middle of the stack at 5000 K, held it at 3200 K for 4.5 ps, cooled it to 1400 K in 9 ps and then to 100 K, and relaxed it. r²SCAN at 500 eV (PAW, Γ point, dipole correction) then relaxed it for up to 12 steps, towards 0.12 eV/Å. Atoms tagged 0 stayed where the potentials put them, and those tagged 2 moved as one body. The undoped stacks' and crystalline oxides' values were calculated beforehand in the DFT code, with the same PAW files. A threshold shift is the vacuum step of a blank, which is the same stack with a layer of HfO₂, less this stack's.", "check_against_measurements": "This method missed its check: for six elements, differences between mean shifts were 0.32 V off, where 0.25 was allowed and predicting no change gives 0.44. That supports a large change's direction, and not its size. The other quantities are unchecked. No measured shift was compared for Nb. No measured shift was compared for W.", "limits": "There is no silicon channel, gate metal or fixed charge, and the layer was put at the interface by hand. The potentials have no explicit long-range electrostatics. PET-MAD's energies favour large dipoles more than r²SCAN's do, so it probably exaggerates differences between layers. The slab's free faces can set its gap. The melt's height is fixed by an assumed volume for each oxide, which the added thickness mostly repeats.", "note": "This is one small glass. Its step scatters from glass to glass by 0.6 to 1.2 V, depending on the layer, so only the mean of many is a prediction. A state's shares are as the DFT code divides it among the atoms, and another division would give other shares.", "zero_of_the_shifts": "The blank only adds HfO₂ to HfO₂, which should shift nothing, yet its vacuum step lies 0.26 ± 0.05 V from that of the stack with no layer, for an unknown cause. So the zero of these shifts is unsure by about that much, and those from the blank were mostly more negative than the measured ones. This layer's mean shift is negative from the blank and positive from the stack with no layer, so the calculation doesn't show which way it moves a threshold.", "threshold_shift_of_all_cells_V": {"mean": -0.251, "standard_error": 0.067, "cells": 125, "mean_from_the_stack_with_no_layer": 0.015}, "r2SCAN": {"vacuum_step_hafnia_less_silica_eV": -0.86, "slab_gap_eV": 3.017, "highest_filled_state_shares": {"Si": 0.01, "O": 0.95, "Hf": 0.01, "Nb": 0.03, "W": 0.0}, "lowest_empty_state_shares": {"Si": 0.0, "O": 0.4, "Hf": 0.06, "Nb": 0.1, "W": 0.44}, "threshold_shift_V": -1.115, "largest_force_left_eV_per_angstrom": 4.35, "dopants": {"Nb": {"effective_coordination_number": 4.43, "oxygen_bond_angstrom": 1.894, "share_of_its_oxygens_on_Si": 0.3, "share_of_its_oxygens_on_Hf": 0.35}, "W": {"effective_coordination_number": 4.54, "oxygen_bond_angstrom": 1.827, "share_of_its_oxygens_on_Si": 0.1, "share_of_its_oxygens_on_Hf": 0.55}}, "Si_O_Si_bridges": 43, "oxygens_on_one_Si": 10, "O_O_bonds": 0}, "structure_from_the_learned_potentials": {"cell_angstrom": [10.5, 10.5, 30.0], "elements": "Si Si O O O Si O Si Si O O Si O O Si O O O O O O Si O O Si Si Si Si O O O Si O O O O Si O Si O O O O O Si O O O Si O O Si O Si O O Si O O O Si O Si O O O O O Si O Si O O O O Hf O Hf O Hf O O Hf O Hf Hf O O Hf O O O Hf O Hf O Hf O O O Hf O Hf O Hf Hf O Hf O O O O O O O O O O O O Hf O O O O Hf Hf O O Hf O O O Hf Hf Hf O Hf O O Hf O O O O O Nb W O O O W W O Nb O W O O O O O O O Nb O O O O O O Nb O O", "tags": "011011000100011110110110101111011001110111111100100100111010000011000100212111112222122221121212211111221112212111212121221212121222212221112211111111111111111111111111111111", "positions_angstrom": [[5.265, 9.789, 6.117], [7.647, 5.724, 9.184], [0.243, 10.356, 14.921], [4.364, 3.748, 6.522], [8.828, 5.374, 10.296], [1.831, 4.332, 13.541], [2.082, 4.79, 7.173], [4.171, 7.804, 8.131], [0.012, 1.104, 6.844], [5.498, 8.056, 11.904], [4.382, 6.175, 7.85], [0.307, 8.926, 5.853], [2.952, 1.602, 7.327], [5.158, 0.894, 14.935], [9.076, 8.757, 11.326], [8.065, 10.084, 14.219], [6.236, 3.243, 10.825], [5.263, 8.869, 7.495], [1.288, 5.263, 10.566], [10.324, 9.066, 12.341], [6.665, 4.502, 8.643], [4.027, 7.966, 11.226], [1.792, 2.936, 9.045], [0.81, 10.486, 5.956], [9.736, 2.931, 12.59], [8.231, 9.89, 6.09], [0.805, 9.844, 13.454], [6.723, 7.049, 11.636], [2.815, 4.066, 12.259], [10.03, 3.256, 11.031], [0.596, 0.721, 8.342], [8.038, 0.441, 12.84], [5.24, 3.186, 13.61], [3.448, 6.298, 5.482], [4.139, 8.991, 5.191], [3.46, 6.752, 15.626], [2.885, 0.313, 11.624], [8.097, 10.065, 11.475], [2.056, 1.378, 8.66], [2.699, 0.73, 10.03], [9.326, 8.36, 9.737], [1.559, 0.505, 12.547], [6.66, 6.693, 10.042], [3.188, 9.231, 11.698], [10.302, 4.629, 10.226], [6.303, 2.621, 17.07], [1.498, 8.148, 5.062], [10.365, 4.466, 8.649], [5.179, 1.512, 13.505], [6.758, 9.815, 5.431], [2.825, 8.132, 7.272], [5.477, 3.678, 9.442], [8.307, 6.558, 7.942], [2.994, 7.885, 5.665], [4.106, 8.164, 9.644], [4.116, 1.105, 12.348], [2.89, 5.035, 10.97], [8.932, 0.849, 6.481], [8.19, 7.565, 12.013], [9.318, 9.075, 5.164], [3.603, 5.219, 6.742], [0.397, 2.699, 6.734], [4.455, 2.186, 7.129], [5.073, 0.924, 6.292], [4.058, 4.393, 9.942], [0.481, 3.468, 13.384], [5.297, 2.321, 8.528], [10.45, 8.149, 7.271], [1.056, 3.74, 7.842], [3.397, 6.499, 11.441], [9.045, 8.014, 8.101], [8.076, 9.159, 7.523], [2.048, 5.621, 24.878], [4.796, 10.313, 18.773], [9.044, 5.621, 24.875], [8.86, 8.299, 18.705], [1.697, 6.755, 20.568], [5.602, 8.39, 19.196], [7.168, 6.982, 18.85], [7.108, 0.346, 20.846], [9.037, 2.811, 24.934], [2.042, 0.37, 24.884], [0.295, 1.662, 24.512], [0.298, 0.409, 22.929], [8.882, 3.082, 19.669], [9.05, 9.5, 23.415], [9.048, 0.372, 24.886], [0.294, 3.135, 23.126], [3.796, 6.91, 24.511], [5.197, 1.681, 21.227], [5.549, 6.952, 20.841], [5.545, 8.06, 24.938], [7.154, 5.808, 20.66], [5.541, 0.37, 24.871], [1.694, 8.251, 18.967], [7.303, 0.403, 22.928], [2.046, 4.248, 23.407], [8.949, 4.361, 21.234], [2.569, 4.32, 21.229], [2.675, 1.851, 20.779], [3.645, 6.118, 20.8], [4.16, 4.78, 19.35], [9.041, 4.246, 23.409], [7.282, 5.657, 22.928], [10.445, 5.816, 20.456], [3.729, 0.133, 20.548], [8.267, 5.61, 16.683], [5.538, 4.25, 23.411], [2.048, 2.813, 24.935], [8.874, 6.948, 20.679], [2.046, 8.063, 24.937], [7.482, 1.752, 19.607], [2.127, 9.633, 21.33], [6.62, 7.119, 14.757], [7.3, 8.381, 23.126], [10.35, 1.914, 20.073], [5.541, 5.618, 24.889], [8.986, 10.199, 21.371], [3.784, 0.401, 22.923], [1.909, 10.325, 18.948], [5.546, 9.492, 23.408], [5.538, 2.811, 24.935], [10.453, 8.997, 19.762], [3.797, 8.377, 23.118], [7.378, 9.448, 19.421], [3.79, 1.661, 24.504], [4.948, 1.002, 16.983], [3.793, 3.125, 23.11], [5.421, 4.327, 21.368], [7.295, 6.91, 24.513], [0.298, 8.381, 23.116], [0.3, 5.658, 22.924], [7.288, 3.131, 23.116], [0.385, 0.183, 20.762], [0.298, 6.914, 24.506], [2.047, 9.499, 23.409], [3.8, 5.654, 22.927], [1.337, 0.036, 16.846], [10.484, 6.889, 18.536], [8.784, 1.695, 15.953], [7.291, 1.664, 24.507], [9.051, 8.061, 24.938], [1.877, 4.992, 17.588], [5.545, 8.097, 17.178], [5.686, 5.442, 16.839], [9.679, 10.08, 17.442], [1.913, 7.283, 15.116], [6.8, 6.982, 16.438], [9.355, 1.39, 12.798], [0.169, 3.982, 16.016], [0.182, 6.743, 15.865], [4.063, 3.089, 20.631], [2.065, 3.522, 16.637], [10.02, 4.53, 18.854], [10.077, 5.42, 16.986], [8.38, 3.733, 13.071], [8.476, 0.029, 16.046], [8.228, 8.204, 16.728], [6.861, 0.036, 16.774], [4.548, 2.422, 19.004], [5.439, 9.597, 21.215], [2.526, 3.656, 14.829], [1.264, 2.083, 17.343], [1.569, 5.893, 13.751], [5.57, 3.996, 17.961], [3.632, 7.861, 19.499], [6.705, 1.397, 12.8], [1.709, 8.509, 16.973], [7.045, 4.357, 19.202], [3.154, 0.416, 16.431], [1.944, 8.781, 13.949], [6.604, 3.83, 12.545], [3.831, 3.122, 16.91], [6.373, 5.642, 12.406]]}, "structure_after_r2SCAN": {"cell_angstrom": [10.5, 10.5, 30.0], "elements": "Si Si O O O Si O Si Si O O Si O O Si O O O O O O Si O O Si Si Si Si O O O Si O O O O Si O Si O O O O O Si O O O Si O O Si O Si O O Si O O O Si O Si O O O O O Si O Si O O O O Hf O Hf O Hf O O Hf O Hf Hf O O Hf O O O Hf O Hf O Hf O O O Hf O Hf O Hf Hf O Hf O O O O O O O O O O O O Hf O O O O Hf Hf O O Hf O O O Hf Hf Hf O Hf O O Hf O O O O O Nb W O O O W W O Nb O W O O O O O O O Nb O O O O O O Nb O O", "tags": "011011000100011110110110101111011001110111111100100100111010000011000100212111112222122221121212211111221112212111212121221212121222212221112211111111111111111111111111111111", "positions_angstrom": [[5.265, 9.789, 6.117], [7.634, 5.727, 9.185], [0.14, 10.221, 14.854], [4.364, 3.748, 6.522], [8.814, 5.384, 10.286], [1.881, 3.942, 13.307], [2.082, 4.79, 7.173], [4.171, 7.804, 8.131], [0.012, 1.104, 6.844], [5.404, 7.913, 11.949], [4.382, 6.175, 7.85], [0.307, 8.926, 5.853], [2.952, 1.602, 7.327], [5.22, 0.335, 14.745], [8.985, 8.587, 11.323], [8.102, 10.095, 14.174], [6.117, 3.16, 10.824], [5.263, 8.869, 7.495], [1.221, 5.14, 10.618], [10.245, 8.892, 12.314], [6.665, 4.502, 8.643], [3.964, 7.831, 11.209], [1.793, 2.93, 9.044], [0.81, 10.486, 5.956], [9.603, 2.787, 12.366], [8.231, 9.89, 6.09], [0.739, 9.631, 13.413], [6.632, 6.897, 11.677], [2.871, 3.756, 12.012], [9.827, 3.119, 10.8], [0.596, 0.721, 8.342], [8.0, 0.312, 12.757], [5.158, 2.858, 13.675], [3.448, 6.298, 5.482], [4.139, 8.991, 5.191], [3.496, 6.422, 15.52], [2.812, 0.146, 11.583], [7.98, 9.863, 11.449], [2.056, 1.378, 8.66], [2.65, 0.663, 10.016], [9.304, 8.274, 9.736], [1.505, 0.307, 12.545], [6.611, 6.645, 10.054], [3.031, 9.043, 11.636], [10.231, 4.568, 10.21], [6.1, 1.966, 16.742], [1.498, 8.148, 5.062], [10.365, 4.466, 8.649], [5.159, 1.19, 13.446], [6.758, 9.815, 5.431], [2.825, 8.132, 7.272], [5.47, 3.676, 9.418], [8.307, 6.558, 7.942], [2.994, 7.885, 5.665], [4.132, 8.114, 9.648], [4.089, 0.864, 12.275], [2.854, 4.896, 10.866], [8.932, 0.849, 6.481], [8.12, 7.391, 12.031], [9.318, 9.075, 5.164], [3.603, 5.219, 6.742], [0.397, 2.699, 6.734], [4.455, 2.186, 7.129], [5.073, 0.924, 6.292], [4.025, 4.379, 9.783], [0.375, 3.392, 13.054], [5.297, 2.321, 8.528], [10.45, 8.149, 7.271], [1.056, 3.74, 7.842], [3.354, 6.352, 11.363], [9.045, 8.014, 8.101], [8.076, 9.159, 7.523], [1.872, 4.772, 24.533], [4.773, 9.561, 18.572], [8.868, 4.772, 24.53], [8.733, 7.438, 18.661], [1.567, 5.952, 20.31], [5.497, 7.585, 19.007], [7.034, 6.17, 18.647], [6.938, -0.392, 20.503], [8.861, 1.962, 24.589], [1.866, -0.479, 24.539], [0.119, 0.813, 24.167], [0.122, -0.44, 22.584], [8.729, 2.247, 18.922], [8.874, 8.651, 23.07], [8.872, -0.477, 24.541], [0.118, 2.286, 22.781], [3.62, 6.062, 24.166], [4.99, 0.896, 20.834], [5.447, 6.106, 20.595], [5.369, 7.211, 24.593], [7.058, 4.917, 20.356], [5.365, -0.479, 24.526], [1.564, 7.497, 18.811], [7.127, -0.446, 22.583], [1.87, 3.399, 23.062], [8.799, 3.486, 20.787], [2.396, 3.514, 20.834], [2.5, 1.056, 20.44], [3.534, 5.317, 20.494], [4.04, 4.063, 18.989], [8.865, 3.397, 23.064], [7.106, 4.808, 22.583], [10.353, 4.9, 20.17], [3.57, -0.668, 20.266], [8.231, 4.943, 16.346], [5.362, 3.401, 23.066], [1.872, 1.964, 24.59], [8.809, 6.105, 20.389], [1.87, 7.214, 24.591], [7.265, 0.991, 19.251], [1.946, 8.789, 20.989], [6.761, 6.73, 14.536], [7.124, 7.532, 22.781], [10.169, 1.155, 19.62], [5.365, 4.769, 24.544], [8.833, 9.496, 21.029], [3.608, -0.448, 22.578], [1.919, 9.631, 18.73], [5.37, 8.643, 23.062], [5.362, 1.962, 24.59], [10.341, 8.349, 19.463], [3.621, 7.528, 22.773], [7.251, 8.675, 19.152], [3.614, 0.812, 24.159], [5.088, 0.16, 16.806], [3.617, 2.276, 22.765], [5.226, 3.49, 21.004], [7.119, 6.061, 24.167], [0.122, 7.532, 22.771], [0.124, 4.809, 22.578], [7.112, 2.282, 22.771], [0.227, -0.473, 20.468], [0.122, 6.065, 24.161], [1.871, 8.65, 23.064], [3.624, 4.805, 22.582], [1.5, -0.554, 16.742], [10.42, 6.184, 18.297], [8.812, 1.471, 16.478], [7.115, 0.815, 24.162], [8.875, 7.212, 24.593], [1.719, 4.473, 17.243], [5.613, 7.567, 16.946], [5.715, 4.888, 16.47], [9.774, 9.618, 17.17], [1.935, 6.892, 15.002], [6.848, 6.427, 16.203], [9.315, 1.234, 12.568], [0.106, 3.345, 15.697], [0.193, 6.154, 15.562], [3.876, 2.285, 20.205], [1.95, 2.987, 16.303], [9.958, 3.829, 18.479], [10.04, 4.846, 16.67], [8.266, 3.549, 12.936], [8.713, -0.132, 16.005], [8.317, 7.458, 16.694], [7.13, -0.517, 16.625], [4.312, 1.69, 18.55], [5.297, 8.783, 20.917], [2.428, 2.958, 14.465], [1.405, 1.5, 17.118], [1.795, 5.519, 13.617], [5.423, 3.431, 17.559], [3.53, 7.075, 19.226], [6.658, 1.247, 12.686], [1.605, 7.892, 16.837], [6.933, 3.595, 18.83], [3.297, -0.349, 16.209], [1.794, 8.524, 13.972], [6.445, 3.636, 12.577], [3.71, 2.91, 16.547], [6.216, 5.455, 12.36]]}, "run_times": ["melt and quench of 2 cells with the learned potential PET-MAD, 64 runs (174 atoms): 2,181 to 5,642 s each on 4 vCPUs (AMD EPYC, Intel Xeon).", "r²SCAN relaxation, 128 runs (174 atoms): 111 to 949 s each on 16 vCPUs (AMD EPYC, Intel Xeon).", "HSE06 single point, 4 runs (174 atoms): 442 to 530 s each on 16 vCPUs (AMD EPYC)."]}